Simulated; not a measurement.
{"formula": "Ca2Pt3Ge4", "space_group": "Cmce", "property": "Bader charges", "method": {"name": "r²SCAN, with Bader's analysis of the density", "program": "our DFT code", "known_error": "In our tests on over 100 crystals, our DFT code's and VASP's mean charges of an element differed by 0.01 e in the median, and by about 0.3 e at most, in perchlorates, where our DFT code's match a calculation with all the electrons."}, "notes": ["Sites are numbered by element in the order of the structure's list, and are given only where an element's atoms differ by 0.05 e or more.", "A Bader charge is not an oxidation state: in a salt it's usually smaller, and in an alloy it also counts how the atoms share the space.", "Our own script averages the atoms' charges, and gives any maximum of the density on a bond between two like atoms of a non-metal or metalloid to those atoms.", "Electrons between the atoms, as in an electride, count as an atom's unless the density has a maximum there.", "The values leave out spin–orbit coupling."], "values": {"mean_charges_e": {"Ca": 1.37, "Pt": -0.99, "Ge": 0.05}, "charges_of_unlike_sites_e": {"Pt1": -1.12, "Pt2": -0.92, "Ge1": -0.08, "Ge2": 0.19}, "mean_basin_volumes_Å3": {"Ca": 13.0, "Pt": 22.4, "Ge": 17.6}}, "structure": {"cell": {"a": 5.635, "b": 15.287, "c": 7.591}, "sites": [["Ca", "8f", 0, 0.1072, 0.4079], ["Pt", "4a", 0, 0, 0], ["Pt", "8e", 0.25, 0.2739, 0.25], ["Ge", "8e", 0.25, 0.4384, 0.25], ["Ge", "8f", 0, 0.182, 0.0293]], "relaxed_in": "r²SCAN", "starting_structure": "a calculated one from the Alexandria database"}, "ground_state": {"method": "r²SCAN", "program": "our DFT code", "energy_above_hull_meV_per_atom": 97, "magnetic_order": "none"}, "run_times": {"this_property": ["Our DFT code, r²SCAN single point with Bader charges (18 atoms, 320 k-points): 31 s on 16 vCPUs (Intel Xeon)."]}}